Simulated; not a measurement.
{"formula": "BeTe", "space_group": "P6_3mc", "property": "point defect", "of": {"defect": "Sb on Te's site"}, "method": {"name": "HSE06 supercell at one k-point, with the atoms held where r²SCAN left them after a search in PBEsol, and corrected for its size", "program": "VASP 6.6.1, with our DFT code for the band gap and the permittivities, and pydefect 0.10.1 for the correction"}, "notes": ["Charges from +3 to −1 were calculated, in a supercell of 48 atoms whose images lie 10.3 Å apart. There, at one mean-value k-point, away from Γ, VASP relaxed 16 defect structures with PBEsol, and then, with r²SCAN, the best at each charge that the defect held. A relaxation stops, often at its first step in the second functional, once it is predicted to gain under 4 meV more in the first or 8 meV in the second, and that gain is counted. One that runs out of steps may have up to 50 meV left. The size correction (after Kumagai and Oba) uses a static permittivity of 7.9 to 8.3 by axis.", "Only the nearest neighbours are listed, so longer bonds may be left out.", "The remaining notes are on the crystal's structure and ground state.", "The gap in r²SCAN is typically 20 to 30% too narrow, by our tests.", "With spin–orbit coupling a gap in r²SCAN is usually too narrow, so it needn't be nearer the real one than the gap without."], "caution": "Some of these results are doubtful; see the notes after them.", "values": {"host_band_gap_eV": 2.92, "stable_charges": [0, -1], "transition_levels": [{"charges": "0/-1", "above_valence_band_eV": null, "below_conduction_band_eV": null}]}, "structure": {"cell": {"a": 3.987, "c": 6.582}, "sites": [["Be", "2b", "1/3", "2/3", 0], ["Te", "2b", "1/3", "2/3", 0.3736]], "relaxed_in": "r²SCAN", "starting_structure": "a calculated one from the Materials Project"}, "ground_state": {"method": "r²SCAN", "program": "our DFT code", "energy_above_hull_meV_per_atom": 6, "magnetic_order": "none"}, "notes_on_the_results": {"notes": ["VASP then ran HSE06 on three of the defect's structures and on the perfect cell, with the atoms held. Those are the states that were stable in r²SCAN or might become so, and the hybrid hasn't tested any other charge. The valence-band top is the perfect cell's highest level, moved by r²SCAN's step from its k-point to the true top, and the gap of 2.9 eV is HSE06's by our DFT code. These values leave out spin–orbit coupling, which narrows the ground state's gap by 0.29 eV.", "A carrier is widely spread in the hybrid. In so small a cell its exchange with itself and the size correction then make its level too deep, so that isn't settled. In our tests such acceptors came out 0.15 to 0.35 eV deeper than measured.", "As the Fermi level rises through the gap, the defect's charge goes from 0 to −1. (0/−1) isn't settled, and came out 0.37 eV above the valence-band top and 2.54 eV below the conduction-band bottom. No positive state was found to be stable in the gap (though the crossing (+1/0) lies only 0.11 eV inside the valence band).", "Counting from the valence-band top, the study from r²SCAN's energies, in the same gap, has (0/−1) at 0.24 eV.", "At a charge of −1, it has 4 Be at 2.40 Å, where Te had 4 Be at 2.45 Å. At a charge of 0, with one unpaired electron, it has 4 Be at 2.40 to 2.51 Å, where Te had 4 Be at 2.45 Å.", "At a charge of 0 a carrier has a wide orbital, which in so small a cell gains up to 0.12 eV too much by exchange with itself, so it may be bound that much less.", "HSE06 often makes so wide a gap too narrow, by a few tenths of an eV or, in the widest, by over 2 eV, so levels may lie further from one edge or both than is given, and one just inside the true gap may be missed.", "The remaining notes are on the crystal's structure and ground state.", "The crystal lies 6 meV per atom above another structure of this formula, one from the Materials Project in space group F-43m."], "on_the_method": {"known_error": "Only two deep acceptors' levels were checked, which were 0.06 and 0.13 eV deeper than measured."}}, "run_times": {"this_property": ["Our DFT code, r²SCAN single point (4 atoms, 144 k-points): 3 s on 4 vCPUs (AMD EPYC).", "Our DFT code, HSE06 single point (4 atoms, 144 k-points): 9 s on 16 vCPUs (AMD EPYC).", "Our DFT code, r²SCAN single point with band energies (4 atoms, 320 k-points, bands at 4 k-points): 8 s on 4 vCPUs (AMD EPYC).", "Our DFT code, r²SCAN DFPT Γ-point phonons, permittivity and Born charges with their ground state (4 atoms, 144 k-points, 600-point k-mesh for the density and further k-points of its own for the field's response): 31 s on 4 vCPUs (AMD EPYC).", "pydefect, finite-size charge corrections, 22 runs: 2 to 3 s each on 4 vCPUs (AMD EPYC), summing to 54 s.", "Its runs, timed or not, include those on the perfect crystal, and the semilocal search for the defect's structures."]}}